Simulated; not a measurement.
{"fragment": "NH2", "formula": "H2N", "covered_by": "C*, 4 in the cell, or 4.0 a nm²", "face": "Rh(111)", "about": "Part of a network of reactions for the thermal atomic layer deposition of Rh on itself. The slab was cut from the crystal at rev-vdW-DF2's lattice (a = 3.811 Å), and is 6.6 Å thick, with its lowest 50% of atoms held. In rev-vdW-DF2's tests of this slab with Cl, CO and an adatom, a finer k-mesh than the energies' moved an energy of adsorption by up to 0.01 eV (0.6%), a wider cell (where the site was the same) by 0.04 eV (2.1%), and more held layers by 0.06 eV (3.0%), where the percentages are of those energies' mean size. The clean slab has no moment in rev-vdW-DF2, but r²SCAN+rVV10 has a magnetic state that is 3 meV an atom lower, which isn't used.", "method": "Plane-wave PAW DFT in our DFT code. rev-vdW-DF2 made the structures and vibrations, from starts that learned potentials proposed, and r²SCAN+rVV10, optB88-vdW and RPBE are single points on those structures. optB88-vdW is close kin to rev-vdW-DF2, so their agreement shows little. RPBE has no dispersion, so it binds large fragments too weakly, to the slab and to each other. A star marks what is adsorbed. Energies are electronic, with no zero-point energy unless they say so. PET-MAD ran with D3 dispersion. The slab is Rh64, with its lowest 32 atoms held, in a cell of 1.01 nm² by 22.5 Å, with a dipole correction. Its k-mesh is 2×2 shifted for structures and 3×3 shifted for energies, which are extrapolated from a Gaussian smearing of 0.2 eV. Each energy had a search for lower electronic states. rev-vdW-DF2's also tested for a magnet, and the other methods have spin only where it found one. In a bond or a structure the slab's atoms are marked (s) and the layer's (l), and z is from the slab's highest atom under the layer alone. Atoms count as bonded within 1.22 times the sum of their covalent radii plus 0.1 Å, and hollows of different stacking aren't told apart. Wavenumbers are with the slab held still, so by the reduced mass the stretch of a bond to one of its atoms is too low, by up to about half where that atom is much the lighter. The layer is held still too, so the stretch of a heavy atom's bond to one of its light atoms can be several times too low. The layer's copies are spectators, and whatever the equation names is added to them. Every structure has that same count, which stay whole on the slab but are arranged anew, and its energy is taken against the layer alone, as its own search arranged it, which needn't be the lowest way. What is added can squeeze the spectators into the rest of a small cell, which can cost more than on a wide face at this coverage. Only a metal atom that is added, bare or in a complex, may bond to spectators, and not if one of its ligands is their like. Any other bond to one counts as another species, and so as another step. Whether such a layer would form, or last at a process's temperature, isn't tested here.", "the_layer_alone_in_rev-vdW-DF2": {"copies_by_their_bonds": {"C to 3 Rh": 4}}, "known_errors": ["Against 9 binding energies of H, O and small molecules on Ru, Rh and Ir, derived from measurements, the mean absolute error was 0.33 eV (29% of the mean size) in rev-vdW-DF2, 0.49 (43%) in r²SCAN+rVV10, 0.33 (29%) in optB88-vdW and 0.29 (25%) in RPBE. In rev-vdW-DF2, all of them were too strong. RPBE's error is mostly that of NH₃ and two alkanes, which it binds too weakly or not at all. In rev-vdW-DF2, 7 differences between them of over 0.2 eV (0.61 on average) were 25% off, and 100% had the right sign. So rev-vdW-DF2 missed our pass mark (0.2 eV and 25%, with differences under 50% off and 85% right in sign). Trends between faces are barely tested. No measured case had a halogen, a precursor or a large ligand, or was on Mo or a compound.", "That check is of clean faces. Among spectators only two values were checked, water's binding among O on Ru and CO's barrier to burning among O on Rh (with 0.44 of a layer, against the measured 0.5), and the mean absolute error was 0.18 eV (20% of the mean size) in rev-vdW-DF2, 0.33 (37%) in r²SCAN+rVV10, 0.18 (21%) in optB88-vdW and 0.27 (30%) in RPBE. These are too few for a pass.", "A lower arrangement may exist. A fragment that is no step's reactant has seldom had such a start.", "Of 161 random states and tops on covered faces, a search twice as long from another seed found one lower by over 0.1 eV for 29 (18%), by 1.12 eV at most, and only a higher one for 25. It found one for 1 of the 2 that had none.", "In 14 random cases with no spin in the narrower cells, VASP's r²SCAN+rVV10 gave the saddles' heights over their two ends within 0.008 eV of this program's on average (1.0% of their mean size), and 0.04 eV at worst."], "search": "The learned potential PET-MAD relaxed 56 starts, and then 32 changes to the lowest. Some were set aside, as it bonded to a spectator (3 starts). Another learned potential relaxed the lowest again. DFT relaxed 3 of the proposed structures.", "reaction": "NH3(g) → NH2* + 0.5 H2(g)", "its_energy_eV": {"covered": {"rev-vdW-DF2": -0.3, "r²SCAN+rVV10": -0.37, "optB88-vdW": -0.32, "RPBE": 0.25, "range": "0.62 eV, 200% of their mean size (0.07 eV without RPBE)", "signs": "differ, but only by RPBE's"}, "clean": {"rev-vdW-DF2": -0.48, "r²SCAN+rVV10": -0.57, "optB88-vdW": -0.48, "RPBE": 0.08}}, "rise_from_the_clean_face_eV": {"rev-vdW-DF2": 0.18, "r²SCAN+rVV10": 0.2, "optB88-vdW": 0.16, "RPBE": 0.17, "range": "0.04 eV, 23% of their mean size (0.04 eV without RPBE)", "signs": "agree"}, "in_rev-vdW-DF2": {"bonded": "N to 2 Rh", "bonded_on_the_clean_face": "N to 2 Rh", "bonds_to_the_slab_Å": {"N1–Rh(s)": [2.06, 2.07]}, "own_bonds_Å": {"N1–H2": 1.03, "N1–H3": 1.02}, "bader_charge_e": -0.19, "bader_charges_e": {"N1": -0.97, "H2": 0.39, "H3": 0.39}, "work_function_eV": {"the_layer_alone": 5.79, "with_it": 5.3}, "wavenumbers_cm-1": "206 315 483 664 676 742 1478 3325 3424", "to_the_nearest_spectators_Å": ["H2–C(l) 2.92", "H3–C(l) 3.28", "N1–C(l) 5.10"], "structure_Å": "N1 0.00 0.00 1.64; H2 0.75 -0.39 2.22; H3 -0.73 0.40 2.24; Rh(s) 0.65 1.11 0.03; Rh(s) -0.62 -1.18 0.06; C(l) 3.40 -0.46 0.97; C(l) -3.35 1.92 0.98; C(l) -0.65 5.03 1.06"}, "run_times": ["a search for a fragment's layers with the learned potential PET-MAD (78 atoms): 1,250 s on 16 vCPUs (AMD EPYC).", "anneals by molecular dynamics, and relaxations with a learned potential, and not DFT (68 atoms): 136 s on one shared H100.", "relaxations with a learned potential, and not DFT, 2 runs (68 to 71 atoms): 1 s each on one shared H100.", "rev-vdW-DF2 relaxation of a slab in our DFT code, 7 runs (68 to 71 atoms): 26 to 98 s each on 16 vCPUs (AMD EPYC, Intel Xeon).", "rev-vdW-DF2 single point on a slab in our DFT code, with a search for lower electronic states, 3 runs (68 to 71 atoms): 28 to 357 s each on 16 vCPUs (AMD EPYC, Intel Xeon).", "a search for a fragment's poses with the learned potential PET-MAD (67 atoms): 59 s on 16 vCPUs (AMD EPYC).", "a search for a fragment's poses among spectators with the learned potential PET-MAD (71 atoms): 191 s on 16 vCPUs (Intel Xeon).", "r²SCAN+rVV10 single point on a slab in our DFT code, with a search for lower electronic states, 2 runs (68 to 71 atoms): 116 to 131 s each on 16 vCPUs (AMD EPYC).", "optB88-vdW single point on a slab in our DFT code, with a search for lower electronic states, 2 runs (68 to 71 atoms): 49 to 147 s each on 16 vCPUs (AMD EPYC, Intel Xeon).", "RPBE single point on a slab in our DFT code, with a search for lower electronic states, 2 runs (68 to 71 atoms): 29 to 36 s each on 16 vCPUs (AMD EPYC).", "rev-vdW-DF2 force constants of an adsorbate by finite differences in our DFT code (71 atoms): 293 s on 16 vCPUs (Intel Xeon)."]}